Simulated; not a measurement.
{"formula": "HfZrSbP", "space_group": "P6_3mc", "property": "plasma frequency and Fermi velocity", "method": {"name": "r²SCAN", "program": "The DFT code and BoltzTraP2 26.3.1", "known_error": "In our tests on 28 metals, its plasma frequencies missed the measured ones by 13% in the median and were mostly too high, most of all in the magnets Fe and FeSn, at 1.7 and 2.6 times the measured."}, "notes": ["BoltzTraP2 interpolated the bands from 1736 irreducible k-points. The sums over the Fermi surface are at 300 K, without spin–orbit coupling. The plasma frequency is Drude's, unscreened. All electrons are taken to have one mean free path λ, which isn't calculated. Correlations that make electrons heavier are left out."], "values": {"plasma_frequency_eV": 2.55, "rms_fermi_velocity_1e5_m_per_s": 4.67, "resistivity_times_mean_free_path_1e-16_ohm_m2": 39.1, "lowest_plasma_frequency_eV": 2.35, "highest_plasma_frequency_eV": 2.64, "resistivity_times_mean_free_path_along_best_axis_1e-16_ohm_m2": 35.9, "resistivity_times_mean_free_path_along_worst_axis_1e-16_ohm_m2": 47.7}, "structure": {"cell": {"a": 3.824, "c": 13.214}, "sites": [["Hf", "2b", "1/3", "2/3", 0], ["Zr", "2b", "1/3", "2/3", 0.2946], ["Sb", "2b", "1/3", "2/3", 0.6458], ["P", "2a", 0, 0, 0.3996]], "relaxed_in": "r²SCAN", "starting_structure": "a calculated one from the Open Quantum Materials Database"}, "ground_state": {"method": "r²SCAN", "program": "dft", "energy_above_hull_meV_per_atom": 0, "magnetic_order": "none"}, "notes_on_the_results": {"notes": ["The plasma frequency is 2.64 eV in the ab plane and 2.35 along c, with a root mean square of 2.55. On their own k-mesh, these sums have 0.24 states per eV and atom at the Fermi level.", "The resistivity times λ is 35.9 × 10⁻¹⁶ Ω m² in the ab plane and 47.7 along c, with a harmonic mean of 39.1."]}, "run_times": {"this_property": ["r²SCAN single point with band energies, 2 runs (8 atoms, 300 k-points): 20 s (bands at 57 k-points) and 24 s (bands at 99 k-points) on 4 vCPUs (AMD EPYC).", "r²SCAN single point with band energies, 7 runs (8 atoms, 300 k-points): from 19 s (bands at 244 k-points) to 43 s (bands at 1,736 k-points) on 16 vCPUs (AMD EPYC), summing to 2.9 min.", "BoltzTraP2, band interpolation and Boltzmann transport, 5 runs (8 atoms): from 4 s (8 bands, 57 irreducible k-points) to 25 s (8 bands, 1,736 irreducible k-points) on 4 vCPUs (Intel Xeon), summing to 50 s.", "Together these used 52 vCPU-minutes."]}}